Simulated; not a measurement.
{"material": "amorphous Si₀.₈Ca₀.₂O₁.₃₁N₀.₃₃ on GaN", "family": "amorphous insulators on GaN and silicon carbide", "design": {"channel": "GaN", "host": "Si", "guest": "Ca", "share": 0.2, "nitrogen": 0.2}, "what": "one cell of amorphous Si₀.₈Ca₀.₂O₁.₃₁N₀.₃₃", "formula": "Ca9N14O60Si36", "method": "Quenched from the melt with the learned potential PET-MAD, which also gave the vibrations, and relaxed with its cell in r²SCAN (our DFT code). The gap with vibrations is from one snapshot, so its difference from the gap at rest is noisy. A gap is at Γ. It passes over one filled level for every 20 anions, and up to as many empty ones that are spread over fewer than ten atoms. The optical permittivity is from r²SCAN in VASP.", "check_against_measurements": {"summary": "Barriers for holes were compared with 18 photoemission values from three groups, mostly of simple oxides on GaN. A change of insulator within one group's values was 0.63 eV off, against 1.03 eV for predicting no change, but among the metal oxides alone it was hardly better than predicting no change. Barriers for electrons failed the same check (1.6 eV off, no better than no change), and oxynitrides, the interface's own dipole and the other properties are unchecked.", "properties": {"barrier for holes": {"bar": "missed, with an error in a change of 0.63 eV, where 0.5 was allowed and predicting no change gives 1.03", "least_change_taken_as_resolved": "0.65 eV"}}, "failed": {"barrier for electrons": "an error in a change of 1.63 eV, against a bar of 0.50 and 1.60 for predicting no change"}}, "known_limit": "Against 12 measured cases on GaN and SiC, ten of this method's conduction edges were within about 0.8 eV, as often high as low. MgO's was about 3 eV too low, and that of an oxide of Al and Ti 1.5 eV too high. So a change in the barrier for electrons between insulators was no better than predicting none.", "caveats": ["By our own rule, a cell is partly crystallised if its cations' strongest Bragg peak is over half a perfect crystal's. Glassy ones have 0.15 to 0.4 of it, and some lie between.", "The hybrid's gaps of these glasses can miss those of real films by about 2 eV either way. Silica's is 9.9 eV against a measured 8.9 (Afanas'ev and Stesmans, 2000), and MgO's barriers on GaN are 2.3 eV for holes and 0.1 for electrons, against a measured 1.2 and 2.8 (Supardan and colleagues, 2019)."], "quench_ps": 14.4, "partly_crystallised": false, "density_g_cm3": 2.449, "optical_permittivity_zz": 2.511, "gap_ev": {"r2scan": 4.293, "hse06": 5.252, "dielectric_dependent_pbe0": 7.339, "dielectric_dependent_pbe0_with_vibrations": 6.615}, "cations": {"Ca": {"anions_around": 5.444, "median_bond_angstrom": 2.398}, "Si": {"anions_around": 4.0, "median_bond_angstrom": 1.645}}, "largest_force_left_ev_angstrom": 0.063, "structure_from_learned_potential": {"lattice_angstrom": [[12.048, 0.0, 0.0], [0.0, 12.048, 0.0], [0.0, 0.0, 12.048]], "sites_fractional": [["O", 0.4308, 0.9201, 0.2687], ["O", 0.5601, 0.2804, 0.0854], ["O", 0.5404, 0.5504, 0.4359], ["O", 0.7228, 0.0493, 0.7067], ["Si", 0.1924, 0.8735, 0.6687], ["Si", 0.0604, 0.758, 0.488], ["Ca", 0.7892, 0.414, 0.5691], ["Si", 0.8676, 0.3974, 0.1974], ["O", 0.6637, 0.1224, 0.9826], ["O", 0.7407, 0.6105, 0.5321], ["O", 0.4478, 0.1358, 0.965], ["Si", 0.9369, 0.672, 0.9662], ["Si", 0.9248, 0.0215, 0.182], ["N", 0.6215, 0.4999, 0.0698], ["Ca", 0.8435, 0.1394, 0.4026], ["Si", 0.1609, 0.0268, 0.8455], ["Ca", 0.6795, 0.9778, 0.8722], ["O", 0.1616, 0.3513, 0.2259], ["O", 0.2031, 0.7552, 0.7345], ["Ca", 0.6958, 0.6262, 0.7687], ["O", 0.1273, 0.2589, 0.0269], ["Si", 0.6212, 0.3801, 0.1519], ["O", 0.5818, 0.7587, 0.4862], ["Si", 0.4856, 0.4409, 0.3794], ["O", 0.3251, 0.9964, 0.089], ["O", 0.3232, 0.9143, 0.6505], ["Si", 0.0862, 0.1132, 0.461], ["Si", 0.1032, 0.3648, 0.1048], ["O", 0.5715, 0.1854, 0.621], ["O", 0.9436, 0.3379, 0.5349], ["O", 0.3295, 0.1263, 0.6955], ["O", 0.5087, 0.0075, 0.7318], ["O", 0.7219, 0.4338, 0.7449], ["Si", 0.0027, 0.3434, 0.4191], ["O", 0.3425, 0.3167, 0.6142], ["O", 0.1427, 0.6569, 0.4454], ["N", 0.1668, 0.4788, 0.0346], ["O", 0.8504, 0.7435, 0.25], ["O", 0.6095, 0.1605, 0.3209], ["Si", 0.3425, 0.8949, 0.1774], ["Si", 0.9173, 0.6371, 0.2081], ["Si", 0.6076, 0.0553, 0.6426], ["O", 0.848, 0.9593, 0.2807], ["Si", 0.4434, 0.7848, 0.9789], ["N", 0.5841, 0.3887, 0.2861], ["O", 0.9093, 0.3743, 0.3209], ["O", 0.7386, 0.7952, 0.6375], ["O", 0.9866, 0.6672, 0.0958], ["Si", 0.478, 0.2763, 0.5857], ["N", 0.112, 0.9686, 0.7288], ["Si", 0.3718, 0.0054, 0.737], ["Si", 0.7471, 0.5637, 0.0635], ["Si", 0.5614, 0.2055, 0.9692], ["N", 0.0212, 0.8351, 0.3671], ["O", 0.0983, 0.439, 0.4193], ["O", 0.1593, 0.023, 0.3889], ["O", 0.0991, 0.3811, 0.8438], ["O", 0.5319, 0.3355, 0.4703], ["Si", 0.596, 0.6312, 0.5286], ["Ca", 0.7014, 0.1307, 0.1574], ["O", 0.2181, 0.861, 0.2374], ["Si", 0.116, 0.5037, 0.8996], ["O", 0.0042, 0.5892, 0.295], ["Si", 0.8235, 0.7257, 0.5457], ["O", 0.0784, 0.986, 0.9482], ["O", 0.0424, 0.2174, 0.3826], ["N", 0.3057, 0.3403, 0.9077], ["O", 0.4009, 0.1707, 0.5005], ["O", 0.052, 0.9934, 0.2075], ["Si", 0.1771, 0.2792, 0.9004], ["O", 0.5856, 0.2905, 0.8679], ["N", 0.8236, 0.5341, 0.1773], ["O", 0.3676, 0.7314, 0.8781], ["Si", 0.2361, 0.7076, 0.8541], ["Si", 0.1172, 0.5577, 0.3623], ["O", 0.8787, 0.1435, 0.2022], ["O", 0.0027, 0.5765, 0.896], ["Ca", 0.4802, 0.0331, 0.3954], ["O", 0.1539, 0.1642, 0.8382], ["O", 0.5513, 0.5043, 0.8532], ["N", 0.3549, 0.4189, 0.3653], ["O", 0.1459, 0.8425, 0.5466], ["O", 0.5179, 0.3749, 0.6809], ["Si", 0.5233, 0.5539, 0.977], ["Ca", 0.3528, 0.453, 0.7516], ["O", 0.3669, 0.7808, 0.0983], ["Si", 0.3062, 0.4279, 0.0153], ["Ca", 0.1904, 0.6854, 0.1255], ["Si", 0.6702, 0.856, 0.5217], ["Si", 0.6032, 0.393, 0.7842], ["O", 0.5431, 0.6865, 0.9834], ["N", 0.9554, 0.7096, 0.5637], ["N", 0.7909, 0.8264, 0.4474], ["Si", 0.2964, 0.19, 0.5843], ["Si", 0.1163, 0.9258, 0.3044], ["O", 0.8926, 0.9639, 0.0653], ["N", 0.3043, 0.9948, 0.8636], ["Si", 0.6248, 0.281, 0.3748], ["N", 0.6147, 0.9805, 0.5242], ["N", 0.4978, 0.9103, 0.9627], ["O", 0.7527, 0.3326, 0.159], ["O", 0.9499, 0.7979, 0.9277], ["O", 0.5568, 0.6097, 0.6513], ["Ca", 0.9169, 0.9838, 0.6761], ["Si", 0.2758, 0.4238, 0.2564], ["O", 0.7372, 0.2877, 0.4416], ["O", 0.9744, 0.0615, 0.5108], ["O", 0.3462, 0.401, 0.1421], ["Si", 0.9536, 0.9333, 0.945], ["O", 0.2134, 0.551, 0.2657], ["O", 0.9697, 0.3804, 0.1129], ["Si", 0.3964, 0.0084, 0.9725], ["Si", 0.8789, 0.8414, 0.3405], ["O", 0.3938, 0.5309, 0.9936], ["O", 0.1725, 0.172, 0.546], ["O", 0.1649, 0.7343, 0.9595], ["O", 0.2172, 0.5684, 0.831], ["O", 0.8707, 0.9784, 0.8536], ["N", 0.7974, 0.6349, 0.9609]]}, "structure_after_r2scan": {"lattice_angstrom": [[11.664, -0.377, 0.205], [-0.377, 11.995, -0.196], [0.205, -0.196, 12.268]], "sites_fractional": [["O", 0.4461, 0.9465, 0.2525], ["O", 0.5439, 0.2811, 0.0883], ["O", 0.4938, 0.5511, 0.4478], ["O", 0.7348, 0.0698, 0.7061], ["Si", 0.1844, 0.8678, 0.6726], ["Si", 0.051, 0.7466, 0.4805], ["Ca", 0.8253, 0.4451, 0.5696], ["Si", 0.8649, 0.3844, 0.1923], ["O", 0.6754, 0.135, 0.9944], ["O", 0.707, 0.6007, 0.5338], ["O", 0.4594, 0.1376, 0.946], ["Si", 0.9428, 0.6726, 0.965], ["Si", 0.9155, 0.0136, 0.1909], ["N", 0.6163, 0.5003, 0.0799], ["Ca", 0.823, 0.1563, 0.424], ["Si", 0.1627, 0.0259, 0.8479], ["Ca", 0.6826, 0.9969, 0.8703], ["O", 0.1436, 0.3547, 0.2162], ["O", 0.2044, 0.7552, 0.7397], ["Ca", 0.6794, 0.6425, 0.7744], ["O", 0.1332, 0.2552, 0.0191], ["Si", 0.6081, 0.3798, 0.1603], ["O", 0.5584, 0.7561, 0.5106], ["Si", 0.4623, 0.431, 0.3867], ["O", 0.3303, 0.9996, 0.0795], ["O", 0.3193, 0.9169, 0.6426], ["Si", 0.086, 0.1153, 0.4567], ["Si", 0.0955, 0.3591, 0.0944], ["O", 0.5862, 0.1874, 0.6045], ["O", 0.9414, 0.3155, 0.5144], ["O", 0.331, 0.1297, 0.6981], ["O", 0.513, 0.0149, 0.7254], ["O", 0.7323, 0.4579, 0.7412], ["Si", 0.011, 0.3358, 0.4028], ["O", 0.346, 0.319, 0.6189], ["O", 0.1517, 0.6653, 0.433], ["N", 0.1639, 0.4781, 0.0312], ["O", 0.8488, 0.7251, 0.2532], ["O", 0.6168, 0.1715, 0.3411], ["Si", 0.3503, 0.9067, 0.1699], ["Si", 0.9268, 0.6314, 0.2023], ["Si", 0.6193, 0.0627, 0.6394], ["O", 0.8367, 0.9399, 0.2813], ["Si", 0.4544, 0.788, 0.976], ["N", 0.5725, 0.3942, 0.2937], ["O", 0.919, 0.3622, 0.307], ["O", 0.7347, 0.7882, 0.6375], ["O", 0.9924, 0.675, 0.0913], ["Si", 0.4845, 0.2743, 0.5915], ["N", 0.1086, 0.9638, 0.7359], ["Si", 0.3719, 0.0089, 0.731], ["Si", 0.7528, 0.555, 0.0673], ["Si", 0.574, 0.2135, 0.9726], ["N", 0.0176, 0.8303, 0.369], ["O", 0.0957, 0.4482, 0.4149], ["O", 0.1635, 0.0217, 0.3922], ["O", 0.0966, 0.3744, 0.8438], ["O", 0.5238, 0.3434, 0.4775], ["Si", 0.5632, 0.6247, 0.5411], ["Ca", 0.6826, 0.1171, 0.1701], ["O", 0.2231, 0.8683, 0.2349], ["Si", 0.1175, 0.5, 0.8982], ["O", 0.0273, 0.5907, 0.2729], ["Si", 0.8062, 0.7103, 0.5374], ["O", 0.0809, 0.9914, 0.9546], ["O", 0.0671, 0.2164, 0.3731], ["N", 0.3134, 0.3509, 0.8991], ["O", 0.4007, 0.1661, 0.5081], ["O", 0.0472, 0.9918, 0.2163], ["Si", 0.1823, 0.2804, 0.8934], ["O", 0.6181, 0.299, 0.8775], ["N", 0.8328, 0.5213, 0.1721], ["O", 0.3792, 0.7319, 0.8745], ["Si", 0.2417, 0.7087, 0.8534], ["Si", 0.1299, 0.5608, 0.3518], ["O", 0.865, 0.1324, 0.2174], ["O", 0.0057, 0.5731, 0.8955], ["Ca", 0.4832, 0.0305, 0.4073], ["O", 0.1552, 0.1623, 0.8322], ["O", 0.5563, 0.503, 0.8637], ["N", 0.3341, 0.3833, 0.3592], ["O", 0.1226, 0.8306, 0.5606], ["O", 0.5286, 0.3614, 0.6964], ["Si", 0.5294, 0.5587, 0.986], ["Ca", 0.3736, 0.4723, 0.7433], ["O", 0.3767, 0.7878, 0.0961], ["Si", 0.3075, 0.4309, 0.0121], ["Ca", 0.1989, 0.6784, 0.1215], ["Si", 0.6659, 0.8499, 0.5287], ["Si", 0.6184, 0.3971, 0.7914], ["O", 0.5558, 0.6936, 0.98], ["N", 0.9372, 0.669, 0.534], ["N", 0.7781, 0.8083, 0.4453], ["Si", 0.2932, 0.1905, 0.5914], ["Si", 0.1152, 0.9257, 0.3046], ["O", 0.8889, 0.959, 0.0705], ["N", 0.307, 0.9927, 0.8583], ["Si", 0.626, 0.3008, 0.3821], ["N", 0.6293, 0.9802, 0.5259], ["N", 0.5073, 0.917, 0.9551], ["O", 0.7375, 0.3246, 0.1675], ["O", 0.9529, 0.798, 0.9242], ["O", 0.5216, 0.5993, 0.6634], ["Ca", 0.9307, 0.0281, 0.689], ["Si", 0.2716, 0.4121, 0.2484], ["O", 0.7392, 0.3281, 0.4448], ["O", 0.9642, 0.066, 0.5038], ["O", 0.3427, 0.3928, 0.1329], ["Si", 0.9512, 0.9332, 0.9494], ["O", 0.2372, 0.5482, 0.2633], ["O", 0.9572, 0.3581, 0.0958], ["Si", 0.4027, 0.0098, 0.9622], ["Si", 0.8719, 0.8293, 0.3406], ["O", 0.3934, 0.545, 0.0071], ["O", 0.1649, 0.1689, 0.5555], ["O", 0.1718, 0.7347, 0.9617], ["O", 0.2229, 0.5683, 0.8292], ["O", 0.8715, 0.9783, 0.8599], ["N", 0.7994, 0.6289, 0.9662]]}, "run_times": ["r²SCAN and HSE06 on the channel's crystal in our DFT code (4 atoms): 11 s on 16 vCPUs (Intel Xeon).", "melt, quench and vibrations of the glass with PET-MAD, 6 runs (119 atoms): 2,065 to 2,385 s each on 4 vCPUs (AMD EPYC).", "r²SCAN relaxation of the glass in our DFT code, 6 runs (119 atoms): 214 to 523 s each on 16 vCPUs (Intel Xeon).", "levels of the glass in our DFT code, once with HSE06 and twice with dielectric-dependent PBE0, 6 runs (119 atoms): 252 to 469 s each on 16 vCPUs (Intel Xeon).", "melt and quench of the insulator on the channel with PET-MAD, 10 runs (308 atoms): 1,116 to 2,116 s each on 16 vCPUs (AMD EPYC, Intel Xeon).", "r²SCAN relaxation of the stack in our DFT code, 10 runs (398 atoms): 508 to 1,209 s each on 16 vCPUs (Intel Xeon)."]}